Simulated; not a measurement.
{"material": "amorphous Al₀.₅Ti₀.₅O₁.₀₇N₀.₄₆ on Ge₇Sn", "family": "amorphous insulators on silicon, germanium and other cubic channels", "design": {"channel": "Ge7Sn", "host": "Al", "guest": "Ti", "share": 0.5, "nitrogen": 0.3}, "what": "one periodic stack of amorphous Al₀.₅Ti₀.₅O₁.₀₇N₀.₄₆ and Ge₇Sn(001), with two interfaces", "formula": "Al30Sn12Ti30Ge76N32O73", "method": "A stack is periodic, with two abrupt interfaces on Ge₇Sn(001), and has no native oxide, interlayer, hydrogen or fixed charge. The insulator has just enough extra anions to take the electrons of the faces' cut bonds. The channel is an unstrained, ordered cell of eight atoms, and not a random alloy. The insulator was melted and quenched between the faces by the learned potential PET-MAD, with every mass set to 25 u, under restraints that keep the channel whole, its back bonds free of anions, the anions apart and the film unpolarised. Then r²SCAN relaxed it for up to about eight steps at one k-point, with the channel's inner planes held, and lined up the two sides by the potentials at their atoms. The insulator's edges are medians over 6 cells of the glass alone, which PET-MAD quenched and r²SCAN relaxed. They are from PBE0 with 1/ε∞ of exact exchange, in one snapshot of PET-MAD's zero-point and 300 K vibrations. The channel's edges are HSE06's at r²SCAN's lattice, with the valence edge raised as spin–orbit coupling raises r²SCAN's. The code is our DFT code, but for the channel's lattice and spin–orbit shift and the glass's ε∞, which are VASP's.", "check_against_measurements": {"summary": "This method failed its check, against internal photoemission from one group on 12 channels and photoemission from seven groups on silicon. Between channels, a change in the insulator's conduction edge over the channel's valence edge was 0.68 eV off (root mean square), where 0.5 was allowed and predicting no change gives 0.70. A change of insulator was 0.69 eV off for electrons, against 0.64, and 0.87 for holes, against 0.92. Without silica, both were about twice as far off as predicting no change. Against internal photoemission, the conduction edges of insulators other than silica lay 0.5 eV too low on silicon, on average, and 0.5 eV too high on germanium. Barriers for holes were 0.7 eV too high on average, and Al₂O₃'s and HfO₂'s on silicon 0.9 to 2.3 eV too high. Nine of the alloy channels weren't compared, SiGe among them. The channel's gap, which the barrier for electrons subtracts, is unchecked, as are the density, the permittivity and the bonds.", "properties": {}}, "caveats": ["The potential feels no long-range field, and it sets where the ions near the interface end up, and so the interface's dipole. Melting eight pairs again in r²SCAN moved their mean barriers by up to 0.7 eV, and the standard errors leave that out.", "A stack has a gap if r²SCAN gives it over 0.3 eV at its one k-point. The others are averaged in, and the mean is unsound if they are the majority.", "By our own rule, a cell is partly crystallised if its cations' strongest Bragg peak is over half a perfect crystal's. Glassy ones have 0.15 to 0.4 of it, and some lie between.", "The hybrid's gaps of these glasses can miss those of real films by about 2 eV either way. Silica's is 9.9 eV against a measured 8.9 (Afanas'ev and Stesmans, 2000)."], "caution": "Some of these results are doubtful; see the notes after them.", "against_photoemission": "This very pair wasn't compared. In the check's Al₂O₃ on Ge₇Sn, the insulator's conduction edge over the channel's valence edge is within 0.1 eV of one group's measured value, and the barrier for holes is 0.97 eV above what follows from that group's gap of the insulator. Nitrogen moves the valence edge, and this design may miss by another amount.", "this_stack": {"electron_barrier_ev": 1.651, "hole_barrier_ev": 2.425, "r2scan_gap_at_one_k_point_ev": 0.594}, "mean_of_all_stacks": {"electron_barrier_ev": null, "hole_barrier_ev": null, "percent_with_a_gap": 40.0}, "partly_crystallised": false, "strongest_bragg_peak_of_the_cations": 0.13, "mean_atom_of_the_channel_faces": {"bonds_to_insulator_anions": 2.0, "bonds_to_insulator_cations": 0.125, "bonds_along_the_face": 0.0, "share_with_under_four_bonds": 0.062}, "largest_force_left_ev_angstrom": 0.03, "quench_ps": 13.8, "structure_from_learned_potential": {"lattice_angstrom": [[11.592, 0.0, 0.0], [0.0, 11.592, 0.0], [0.0, 0.0, 31.854]], "sites_fractional": [["Ge", 0.0503, 0.0205, 0.4584], ["Ge", 0.2519, 0.2402, 0.4566], ["Ge", 0.9979, 0.4841, 0.454], ["Ge", 0.2556, 0.7617, 0.4582], ["Ge", 0.4675, 0.9463, 0.4642], ["Ge", 0.7591, 0.2712, 0.4563], ["Ge", 0.5254, 0.5243, 0.4501], ["Ge", 0.7202, 0.7377, 0.4625], ["Ge", 0.1293, 0.368, 0.41], ["Sn", 0.3942, 0.113, 0.4131], ["Ge", 0.1414, 0.8826, 0.4093], ["Sn", 0.3662, 0.6282, 0.4073], ["Ge", 0.6314, 0.3811, 0.4084], ["Sn", 0.8783, 0.1126, 0.4156], ["Ge", 0.6129, 0.8651, 0.4132], ["Sn", 0.8756, 0.6363, 0.4137], ["Ge", 0.999, 0.248, 0.3653], ["Ge", 0.2545, 0.0038, 0.3627], ["Ge", 0.0084, 0.7614, 0.3659], ["Ge", 0.2432, 0.4907, 0.3632], ["Ge", 0.5069, 0.2557, 0.3649], ["Ge", 0.7415, 0.9904, 0.3676], ["Ge", 0.5027, 0.7521, 0.3624], ["Ge", 0.7543, 0.5034, 0.3636], ["Ge", 0.125, 0.125, 0.3199], ["Ge", 0.375, 0.375, 0.3199], ["Ge", 0.125, 0.625, 0.3199], ["Ge", 0.375, 0.875, 0.3199], ["Ge", 0.625, 0.125, 0.3199], ["Ge", 0.875, 0.375, 0.3199], ["Ge", 0.625, 0.625, 0.3199], ["Ge", 0.875, 0.875, 0.3199], ["Ge", 0.0041, 0.9959, 0.2759], ["Ge", 0.2459, 0.2541, 0.2759], ["Ge", 0.0041, 0.4959, 0.2759], ["Ge", 0.2459, 0.7541, 0.2759], ["Ge", 0.5041, 0.9959, 0.2759], ["Ge", 0.7459, 0.2541, 0.2759], ["Ge", 0.5041, 0.4959, 0.2759], ["Ge", 0.7459, 0.7541, 0.2759], ["Ge", 0.125, 0.375, 0.229], ["Sn", 0.375, 0.125, 0.229], ["Ge", 0.125, 0.875, 0.229], ["Sn", 0.375, 0.625, 0.229], ["Ge", 0.625, 0.375, 0.229], ["Sn", 0.875, 0.125, 0.229], ["Ge", 0.625, 0.875, 0.229], ["Sn", 0.875, 0.625, 0.229], ["Ge", 0.0041, 0.2541, 0.182], ["Ge", 0.2459, 0.9959, 0.182], ["Ge", 0.0041, 0.7541, 0.182], ["Ge", 0.2459, 0.4959, 0.182], ["Ge", 0.5041, 0.2541, 0.182], ["Ge", 0.7459, 0.9959, 0.182], ["Ge", 0.5041, 0.7541, 0.182], ["Ge", 0.7459, 0.4959, 0.182], ["Ge", 0.125, 0.125, 0.138], ["Ge", 0.375, 0.375, 0.138], ["Ge", 0.125, 0.625, 0.138], ["Ge", 0.375, 0.875, 0.138], ["Ge", 0.625, 0.125, 0.138], ["Ge", 0.875, 0.375, 0.138], ["Ge", 0.625, 0.625, 0.138], ["Ge", 0.875, 0.875, 0.138], ["Ge", 0.9982, 0.0026, 0.0902], ["Ge", 0.2432, 0.2497, 0.0932], ["Ge", 0.0077, 0.4951, 0.0915], ["Ge", 0.2396, 0.7622, 0.0905], ["Ge", 0.5032, 0.9896, 0.0916], ["Ge", 0.7459, 0.2581, 0.0927], ["Ge", 0.4971, 0.5035, 0.0955], ["Ge", 0.7472, 0.7579, 0.0889], ["Ge", 0.1048, 0.346, 0.0458], ["Sn", 0.3589, 0.105, 0.0437], ["Ge", 0.1312, 0.9016, 0.0391], ["Sn", 0.3579, 0.6131, 0.0458], ["Ge", 0.618, 0.3829, 0.0502], ["Sn", 0.8649, 0.1328, 0.0397], ["Ge", 0.6195, 0.8797, 0.0391], ["Sn", 0.8827, 0.6283, 0.0398], ["Ge", 0.9944, 0.2038, 0.9756], ["Ge", 0.2199, 0.0515, 0.9748], ["Ge", 0.0096, 0.7763, 0.9943], ["Ge", 0.2684, 0.4322, 0.0046], ["Ge", 0.495, 0.2546, 0.0088], ["Ge", 0.6911, 0.0489, 0.9887], ["Ge", 0.5034, 0.7264, 0.9983], ["Ge", 0.7198, 0.5106, 0.9972], ["N", 0.1701, 0.584, 0.8126], ["Ti", 0.3507, 0.3378, 0.7069], ["N", 0.3647, 0.8439, 0.4883], ["O", 0.8863, 0.9462, 0.5751], ["Al", 0.5313, 0.5677, 0.5399], ["Al", 0.1225, 0.7355, 0.8104], ["O", 0.7226, 0.9857, 0.9401], ["O", 0.0465, 0.0999, 0.7783], ["Al", 0.1837, 0.8028, 0.734], ["O", 0.0023, 0.9451, 0.5012], ["N", 0.8261, 0.0698, 0.7293], ["O", 0.9763, 0.0581, 0.9549], ["N", 0.9185, 0.974, 0.8765], ["O", 0.3299, 0.7408, 0.8625], ["Ti", 0.218, 0.6787, 0.6276], ["O", 0.2269, 0.3827, 0.6674], ["N", 0.6872, 0.9382, 0.8428], ["Ti", 0.3291, 0.4113, 0.9146], ["N", 0.6741, 0.1503, 0.8762], ["O", 0.4734, 0.7066, 0.5598], ["O", 0.2292, 0.4741, 0.9537], ["O", 0.4425, 0.4595, 0.575], ["Ti", 0.9371, 0.5611, 0.661], ["Al", 0.9117, 0.8538, 0.8401], ["Al", 0.1665, 0.9413, 0.67], ["O", 0.5272, 0.6769, 0.7263], ["Ti", 0.2118, 0.0841, 0.7592], ["O", 0.1554, 0.1303, 0.4793], ["Al", 0.7049, 0.0026, 0.6978], ["O", 0.464, 0.2559, 0.7411], ["O", 0.8296, 0.7334, 0.8592], ["Al", 0.9983, 0.0483, 0.5946], ["N", 0.6791, 0.5462, 0.8651], ["Ti", 0.2091, 0.2946, 0.8427], ["Ti", 0.5797, 0.2393, 0.6502], ["O", 0.6058, 0.6133, 0.9745], ["Ti", 0.9112, 0.361, 0.5256], ["O", 0.2703, 0.3434, 0.7946], ["O", 0.6703, 0.0806, 0.5665], ["O", 0.7176, 0.2822, 0.7641], ["N", 0.4607, 0.3487, 0.6611], ["O", 0.1109, 0.4536, 0.7404], ["N", 0.9165, 0.5328, 0.8042], ["Al", 0.9692, 0.2215, 0.7956], ["Ti", 0.3642, 0.8815, 0.7952], ["Ti", 0.5722, 0.7373, 0.6087], ["O", 0.7519, 0.2533, 0.6759], ["O", 0.5136, 0.2313, 0.5396], ["O", 0.3898, 0.3461, 0.9802], ["O", 0.19, 0.7866, 0.6745], ["N", 0.0135, 0.7963, 0.9395], ["O", 0.9492, 0.3065, 0.9399], ["O", 0.7483, 0.4627, 0.944], ["Al", 0.3717, 0.8197, 0.5464], ["O", 0.1739, 0.571, 0.582], ["O", 0.5765, 0.7449, 0.8882], ["Al", 0.9584, 0.4678, 0.7554], ["O", 0.3447, 0.4888, 0.7337], ["O", 0.5177, 0.8089, 0.7966], ["O", 0.7854, 0.8183, 0.5017], ["Ti", 0.9673, 0.983, 0.7458], ["Al", 0.4299, 0.7144, 0.9035], ["N", 0.2176, 0.2193, 0.7217], ["O", 0.0387, 0.9499, 0.6364], ["N", 0.3636, 0.0093, 0.7571], ["N", 0.9479, 0.3049, 0.7433], ["O", 0.9869, 0.731, 0.5461], ["O", 0.7641, 0.9552, 0.6476], ["Ti", 0.7412, 0.0144, 0.7861], ["Al", 0.7693, 0.0157, 0.8893], ["O", 0.2047, 0.8629, 0.7986], ["N", 0.9262, 0.8525, 0.7039], ["Al", 0.451, 0.4918, 0.6313], ["O", 0.7486, 0.2807, 0.5138], ["O", 0.5418, 0.0183, 0.5033], ["N", 0.0024, 0.3748, 0.6536], ["N", 0.5604, 0.0802, 0.6904], ["Al", 0.6632, 0.2363, 0.5572], ["Al", 0.6258, 0.7665, 0.7544], ["O", 0.341, 0.5984, 0.6392], ["N", 0.9644, 0.5342, 0.8921], ["N", 0.5942, 0.1756, 0.9725], ["Ti", 0.0901, 0.62, 0.5339], ["O", 0.8045, 0.4839, 0.6457], ["Ti", 0.5575, 0.0423, 0.8458], ["Al", 0.4195, 0.3516, 0.5349], ["Al", 0.8716, 0.412, 0.9125], ["Ti", 0.094, 0.3202, 0.7071], ["O", 0.4987, 0.122, 0.6125], ["O", 0.2908, 0.2865, 0.5112], ["O", 0.3156, 0.7374, 0.7514], ["O", 0.8076, 0.6836, 0.9343], ["N", 0.2223, 0.4399, 0.8707], ["O", 0.6209, 0.4707, 0.729], ["O", 0.6062, 0.6318, 0.4819], ["Al", 0.6279, 0.7879, 0.8381], ["O", 0.0364, 0.7686, 0.8534], ["O", 0.0968, 0.5831, 0.651], ["N", 0.5869, 0.5828, 0.641], ["Ti", 0.5344, 0.4766, 0.8554], ["Al", 0.6337, 0.5951, 0.6982], ["Ti", 0.582, 0.3574, 0.7645], ["N", 0.1344, 0.9629, 0.725], ["O", 0.8374, 0.1488, 0.8102], ["Ti", 0.1476, 0.2081, 0.543], ["Ti", 0.3122, 0.5863, 0.8487], ["O", 0.2315, 0.1247, 0.8264], ["O", 0.4771, 0.4632, 0.5], ["O", 0.5005, 0.3488, 0.9006], ["Al", 0.7389, 0.9639, 0.5914], ["N", 0.2008, 0.0104, 0.9181], ["O", 0.4039, 0.9716, 0.8427], ["Ti", 0.0304, 0.955, 0.9176], ["N", 0.8863, 0.8823, 0.7834], ["Al", 0.6902, 0.484, 0.6089], ["O", 0.9126, 0.1658, 0.6123], ["Al", 0.2574, 0.9735, 0.591], ["Ti", 0.3007, 0.082, 0.8773], ["Ti", 0.7239, 0.2607, 0.8332], ["O", 0.6652, 0.5553, 0.5619], ["O", 0.9208, 0.5747, 0.7171], ["N", 0.4319, 0.5526, 0.8099], ["N", 0.2938, 0.0038, 0.6458], ["O", 0.6682, 0.9108, 0.7411], ["Ti", 0.5628, 0.2104, 0.9145], ["O", 0.7383, 0.7007, 0.7172], ["Ti", 0.679, 0.6253, 0.9171], ["Al", 0.2311, 0.4781, 0.774], ["O", 0.8715, 0.387, 0.5783], ["Al", 0.51, 0.0738, 0.5541], ["O", 0.0594, 0.7333, 0.7573], ["O", 0.9, 0.7034, 0.6365], ["O", 0.4268, 0.7713, 0.9538], ["Al", 0.8143, 0.2299, 0.7261], ["N", 0.1792, 0.6673, 0.491], ["O", 0.6813, 0.824, 0.5858], ["O", 0.1489, 0.1903, 0.9799], ["Al", 0.4139, 0.6214, 0.7565], ["O", 0.395, 0.9696, 0.5638], ["O", 0.2886, 0.2387, 0.8924], ["N", 0.5951, 0.0905, 0.7913], ["O", 0.7024, 0.7012, 0.7982], ["N", 0.0112, 0.485, 0.5107], ["Al", 0.4924, 0.1001, 0.7452], ["N", 0.6676, 0.3177, 0.6063], ["O", 0.0466, 0.3179, 0.8295], ["O", 0.8148, 0.3435, 0.8658], ["Al", 0.9135, 0.8511, 0.529], ["Ti", 0.8558, 0.3033, 0.6303], ["O", 0.4616, 0.1022, 0.8958], ["N", 0.586, 0.351, 0.822], ["Ti", 0.8903, 0.7434, 0.7429], ["Ti", 0.9038, 0.8545, 0.6483], ["O", 0.8761, 0.3746, 0.4613], ["N", 0.1426, 0.0688, 0.5705], ["Al", 0.9376, 0.6919, 0.9015], ["N", 0.4167, 0.5495, 0.897], ["Ti", 0.1369, 0.4291, 0.6242], ["O", 0.2538, 0.8115, 0.5841], ["O", 0.9986, 0.2321, 0.5276], ["Ti", 0.0409, 0.4915, 0.8445], ["Al", 0.7931, 0.6044, 0.8295], ["O", 0.5039, 0.8521, 0.6377], ["Ti", 0.4529, 0.0043, 0.6497], ["O", 0.1663, 0.322, 0.5828]]}, "structure_after_r2scan": {"lattice_angstrom": [[11.592, 0.0, 0.0], [0.0, 11.592, 0.0], [0.0, 0.0, 31.854]], "sites_fractional": [["Ge", 0.0468, 0.0213, 0.4602], ["Ge", 0.2482, 0.2373, 0.4585], ["Ge", 0.999, 0.4801, 0.4554], ["Ge", 0.2598, 0.7629, 0.4601], ["Ge", 0.4717, 0.9482, 0.4652], ["Ge", 0.7606, 0.2732, 0.4579], ["Ge", 0.526, 0.522, 0.451], ["Ge", 0.7215, 0.7349, 0.464], ["Ge", 0.1296, 0.367, 0.4114], ["Sn", 0.3924, 0.1134, 0.415], ["Ge", 0.1412, 0.8836, 0.4118], ["Sn", 0.3664, 0.6278, 0.4091], ["Ge", 0.6327, 0.3804, 0.4094], ["Sn", 0.8763, 0.1142, 0.4167], ["Ge", 0.6129, 0.8618, 0.4148], ["Sn", 0.8784, 0.634, 0.4154], ["Ge", 0.9993, 0.2484, 0.3655], ["Ge", 0.2532, 0.003, 0.3634], ["Ge", 0.0087, 0.7626, 0.3662], ["Ge", 0.2439, 0.4906, 0.3635], ["Ge", 0.506, 0.2547, 0.3652], ["Ge", 0.7405, 0.9888, 0.3676], ["Ge", 0.5025, 0.7506, 0.3628], ["Ge", 0.7555, 0.5035, 0.364], ["Ge", 0.125, 0.125, 0.3199], ["Ge", 0.375, 0.375, 0.3199], ["Ge", 0.125, 0.625, 0.3199], ["Ge", 0.375, 0.875, 0.3199], ["Ge", 0.625, 0.125, 0.3199], ["Ge", 0.875, 0.375, 0.3199], ["Ge", 0.625, 0.625, 0.3199], ["Ge", 0.875, 0.875, 0.3199], ["Ge", 0.0041, 0.9959, 0.2759], ["Ge", 0.2459, 0.2541, 0.2759], ["Ge", 0.0041, 0.4959, 0.2759], ["Ge", 0.2459, 0.7541, 0.2759], ["Ge", 0.5041, 0.9959, 0.2759], ["Ge", 0.7459, 0.2541, 0.2759], ["Ge", 0.5041, 0.4959, 0.2759], ["Ge", 0.7459, 0.7541, 0.2759], ["Ge", 0.125, 0.375, 0.229], ["Sn", 0.375, 0.125, 0.229], ["Ge", 0.125, 0.875, 0.229], ["Sn", 0.375, 0.625, 0.229], ["Ge", 0.625, 0.375, 0.229], ["Sn", 0.875, 0.125, 0.229], ["Ge", 0.625, 0.875, 0.229], ["Sn", 0.875, 0.625, 0.229], ["Ge", 0.0041, 0.2541, 0.182], ["Ge", 0.2459, 0.9959, 0.182], ["Ge", 0.0041, 0.7541, 0.182], ["Ge", 0.2459, 0.4959, 0.182], ["Ge", 0.5041, 0.2541, 0.182], ["Ge", 0.7459, 0.9959, 0.182], ["Ge", 0.5041, 0.7541, 0.182], ["Ge", 0.7459, 0.4959, 0.182], ["Ge", 0.125, 0.125, 0.138], ["Ge", 0.375, 0.375, 0.138], ["Ge", 0.125, 0.625, 0.138], ["Ge", 0.375, 0.875, 0.138], ["Ge", 0.625, 0.125, 0.138], ["Ge", 0.875, 0.375, 0.138], ["Ge", 0.625, 0.625, 0.138], ["Ge", 0.875, 0.875, 0.138], ["Ge", 0.997, 0.0015, 0.0907], ["Ge", 0.2418, 0.2498, 0.0941], ["Ge", 0.0095, 0.4941, 0.0926], ["Ge", 0.2411, 0.7607, 0.0909], ["Ge", 0.5021, 0.9881, 0.0923], ["Ge", 0.747, 0.2578, 0.0939], ["Ge", 0.4976, 0.5037, 0.0965], ["Ge", 0.7479, 0.7583, 0.0896], ["Ge", 0.1028, 0.3438, 0.0472], ["Sn", 0.3613, 0.1092, 0.0456], ["Ge", 0.1304, 0.8988, 0.0404], ["Sn", 0.3592, 0.6112, 0.0463], ["Ge", 0.6199, 0.3836, 0.0524], ["Sn", 0.8614, 0.1298, 0.0411], ["Ge", 0.6192, 0.878, 0.0403], ["Sn", 0.8815, 0.6237, 0.0413], ["Ge", 0.996, 0.1985, 0.9805], ["Ge", 0.22, 0.0448, 0.9806], ["Ge", 0.0091, 0.7704, 0.9975], ["Ge", 0.2683, 0.4294, 0.008], ["Ge", 0.4987, 0.2554, 0.0123], ["Ge", 0.6889, 0.0472, 0.9916], ["Ge", 0.5075, 0.7229, 0.0014], ["Ge", 0.7204, 0.508, 0.9999], ["N", 0.1707, 0.5769, 0.8167], ["Ti", 0.3528, 0.3355, 0.7085], ["N", 0.3675, 0.8479, 0.4899], ["O", 0.8888, 0.9425, 0.578], ["Al", 0.5353, 0.5673, 0.5395], ["Al", 0.1226, 0.7286, 0.8135], ["O", 0.7259, 0.9835, 0.9438], ["O", 0.0458, 0.0923, 0.7809], ["Al", 0.1828, 0.7923, 0.7348], ["O", 0.9998, 0.9467, 0.5036], ["N", 0.8248, 0.0636, 0.7326], ["O", 0.9798, 0.05, 0.96], ["N", 0.9193, 0.9667, 0.8808], ["O", 0.3297, 0.7345, 0.8677], ["Ti", 0.2193, 0.6742, 0.6289], ["O", 0.2258, 0.3772, 0.6717], ["N", 0.6878, 0.9333, 0.8463], ["Ti", 0.3279, 0.4066, 0.9177], ["N", 0.6738, 0.1453, 0.8792], ["O", 0.4742, 0.7034, 0.5608], ["O", 0.228, 0.4688, 0.9571], ["O", 0.445, 0.4563, 0.5763], ["Ti", 0.9391, 0.555, 0.664], ["Al", 0.9116, 0.8467, 0.8436], ["Al", 0.1683, 0.9358, 0.6726], ["O", 0.5268, 0.6721, 0.7296], ["Ti", 0.2104, 0.0773, 0.7618], ["O", 0.1515, 0.13, 0.4821], ["Al", 0.7047, 0.9947, 0.7003], ["O", 0.4626, 0.2498, 0.7433], ["O", 0.828, 0.7262, 0.8631], ["Al", 0.0004, 0.0453, 0.5972], ["N", 0.6788, 0.5409, 0.8685], ["Ti", 0.2087, 0.2867, 0.8466], ["Ti", 0.5818, 0.237, 0.6513], ["O", 0.6104, 0.612, 0.9779], ["Ti", 0.9142, 0.3611, 0.5278], ["O", 0.2731, 0.337, 0.7997], ["O", 0.6719, 0.0777, 0.5697], ["O", 0.7165, 0.2733, 0.7659], ["N", 0.4631, 0.3471, 0.6636], ["O", 0.1115, 0.4447, 0.7453], ["N", 0.9158, 0.5253, 0.8077], ["Al", 0.9699, 0.2149, 0.7978], ["Ti", 0.3617, 0.8762, 0.7989], ["Ti", 0.5752, 0.7308, 0.6092], ["O", 0.752, 0.2484, 0.6777], ["O", 0.5138, 0.2283, 0.5423], ["O", 0.392, 0.3454, 0.9845], ["O", 0.1894, 0.7806, 0.6768], ["N", 0.0156, 0.7896, 0.943], ["O", 0.9489, 0.2988, 0.9441], ["O", 0.7503, 0.4573, 0.9478], ["Al", 0.3716, 0.8155, 0.5471], ["O", 0.1701, 0.5684, 0.5855], ["O", 0.5779, 0.7406, 0.8915], ["Al", 0.9584, 0.4614, 0.7584], ["O", 0.3465, 0.4823, 0.738], ["O", 0.5174, 0.8042, 0.8], ["O", 0.7841, 0.8151, 0.5041], ["Ti", 0.9662, 0.9758, 0.7484], ["Al", 0.4324, 0.708, 0.9073], ["N", 0.2156, 0.2143, 0.7258], ["O", 0.0401, 0.9478, 0.6399], ["N", 0.362, 0.0059, 0.762], ["N", 0.9473, 0.2988, 0.746], ["O", 0.9881, 0.7292, 0.547], ["O", 0.765, 0.9499, 0.6504], ["Ti", 0.7406, 0.0107, 0.7889], ["Al", 0.7698, 0.0113, 0.8923], ["O", 0.2058, 0.8574, 0.8054], ["N", 0.9257, 0.8477, 0.7068], ["Al", 0.4526, 0.4884, 0.6319], ["O", 0.749, 0.2788, 0.5155], ["O", 0.5459, 0.0167, 0.5053], ["N", 0.0024, 0.3735, 0.6567], ["N", 0.5586, 0.0699, 0.6935], ["Al", 0.6643, 0.2332, 0.5587], ["Al", 0.6258, 0.7612, 0.7575], ["O", 0.3407, 0.5918, 0.6416], ["N", 0.966, 0.5265, 0.8958], ["N", 0.5932, 0.1737, 0.9754], ["Ti", 0.0938, 0.6199, 0.5358], ["O", 0.8043, 0.4809, 0.6486], ["Ti", 0.5566, 0.0354, 0.8486], ["Al", 0.4207, 0.3495, 0.536], ["Al", 0.872, 0.404, 0.9161], ["Ti", 0.0948, 0.3143, 0.7103], ["O", 0.502, 0.121, 0.6156], ["O", 0.291, 0.2839, 0.513], ["O", 0.3134, 0.7321, 0.7554], ["O", 0.8129, 0.6771, 0.9387], ["N", 0.2203, 0.4331, 0.8749], ["O", 0.6209, 0.4672, 0.7321], ["O", 0.6063, 0.6281, 0.484], ["Al", 0.6273, 0.7829, 0.8411], ["O", 0.034, 0.7575, 0.8568], ["O", 0.0993, 0.5784, 0.655], ["N", 0.5876, 0.5793, 0.6436], ["Ti", 0.534, 0.471, 0.8581], ["Al", 0.6325, 0.5907, 0.7007], ["Ti", 0.5829, 0.3502, 0.7661], ["N", 0.1357, 0.9541, 0.7282], ["O", 0.8377, 0.1426, 0.8135], ["Ti", 0.1489, 0.2064, 0.5456], ["Ti", 0.3119, 0.5817, 0.8529], ["O", 0.2288, 0.1177, 0.8315], ["O", 0.4797, 0.4597, 0.5012], ["O", 0.499, 0.3431, 0.9031], ["Al", 0.741, 0.9593, 0.5937], ["N", 0.2026, 0.0041, 0.9239], ["O", 0.4048, 0.9654, 0.8467], ["Ti", 0.0323, 0.9505, 0.9218], ["N", 0.8881, 0.8764, 0.7868], ["Al", 0.6924, 0.4824, 0.6108], ["O", 0.9161, 0.1632, 0.616], ["Al", 0.261, 0.97, 0.5936], ["Ti", 0.3004, 0.0756, 0.8817], ["Ti", 0.7247, 0.2545, 0.8362], ["O", 0.6652, 0.5577, 0.565], ["O", 0.923, 0.5688, 0.7202], ["N", 0.4322, 0.5498, 0.8142], ["N", 0.2981, 0.9964, 0.6492], ["O", 0.6702, 0.9043, 0.7442], ["Ti", 0.5619, 0.2058, 0.917], ["O", 0.7391, 0.6938, 0.7206], ["Ti", 0.684, 0.6233, 0.9196], ["Al", 0.2325, 0.4701, 0.7782], ["O", 0.8711, 0.3857, 0.5805], ["Al", 0.5123, 0.0709, 0.5557], ["O", 0.0609, 0.7274, 0.7605], ["O", 0.9034, 0.6997, 0.6395], ["O", 0.4295, 0.7669, 0.9574], ["Al", 0.8143, 0.2237, 0.7278], ["N", 0.1948, 0.6706, 0.4978], ["O", 0.6869, 0.818, 0.5884], ["O", 0.1503, 0.1839, 0.9853], ["Al", 0.4141, 0.6169, 0.7601], ["O", 0.3998, 0.9656, 0.5674], ["O", 0.2888, 0.232, 0.8967], ["N", 0.5942, 0.0847, 0.7942], ["O", 0.7027, 0.6969, 0.8013], ["N", 0.017, 0.4825, 0.5123], ["Al", 0.491, 0.0944, 0.7477], ["N", 0.6681, 0.3157, 0.6082], ["O", 0.0465, 0.3102, 0.8327], ["O", 0.8147, 0.3358, 0.8698], ["Al", 0.9132, 0.8494, 0.5306], ["Ti", 0.8569, 0.3011, 0.6323], ["O", 0.4617, 0.0955, 0.8995], ["N", 0.5887, 0.3473, 0.8242], ["Ti", 0.8901, 0.737, 0.7451], ["Ti", 0.9057, 0.8502, 0.6506], ["O", 0.877, 0.3756, 0.4648], ["N", 0.1462, 0.0683, 0.5742], ["Al", 0.9408, 0.6858, 0.9041], ["N", 0.4178, 0.5435, 0.9014], ["Ti", 0.138, 0.4259, 0.6273], ["O", 0.2564, 0.8085, 0.5868], ["O", 0.9988, 0.2306, 0.5319], ["Ti", 0.0403, 0.4837, 0.8479], ["Al", 0.792, 0.5984, 0.8322], ["O", 0.5073, 0.8445, 0.6391], ["Ti", 0.4572, 0.9978, 0.6508], ["O", 0.1686, 0.3203, 0.586]]}, "definitions": "The barrier for holes is the channel's valence edge less the insulator's, and that for electrons is the insulator's conduction edge less the channel's. By our own rule, the glass's valence edge passes over one filled level for every 20 anions, which in oxides usually puts it 0.2 to 0.7 eV under the highest, and with nitrogen can put it further. Its conduction edge passes over up to as many empty levels that are spread over fewer than ten atoms.", "notes_on_the_results": {"caveats": ["The channel has next to no gap in this calculation, and any that the real one has would lower the barrier for electrons."], "why_null": "Most of this design's stacks have no gap, so charge can cross their interfaces and pin the line-up. The mean barriers are left null, as are those of each stack with no gap."}, "run_times": ["r²SCAN and HSE06 on the channel's crystal in our DFT code (8 atoms): 55 s on 16 vCPUs (Intel Xeon).", "melt, quench and vibrations of the glass with PET-MAD, 6 runs (116 atoms): 3,328 to 3,561 s each on 4 vCPUs (AMD EPYC).", "r²SCAN relaxation of the glass in our DFT code, 6 runs (116 atoms): 139 to 421 s each on 16 vCPUs (AMD EPYC, Intel Xeon).", "levels of the glass in our DFT code, once with HSE06 and twice with dielectric-dependent PBE0, 6 runs (116 atoms): 267 to 682 s each on 16 vCPUs (AMD EPYC, Intel Xeon).", "melt and quench of the insulator on the channel with PET-MAD, 10 runs (253 atoms): 645 to 1,975 s each on 16 vCPUs (AMD EPYC, Intel Xeon).", "r²SCAN relaxation of the stack in our DFT code, 10 runs (253 atoms): 251 to 527 s each on 16 vCPUs (AMD EPYC, Intel Xeon)."]}